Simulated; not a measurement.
{"material": "amorphous SiO₂/largely crystalline HfO₂ with an oxide layer of 75% V and 25% Tc", "family": "dipole layers between amorphous silica and largely crystalline hafnia", "design": {"dopant": "Tc", "codopant": "V", "share": 75}, "added_cations_1e14_per_cm2": {"Tc": 1.81, "V": 5.44}, "method": "Learned potentials made this structure. NEP89 quenched the two films, and PET-MAD relaxed them, and then, with every mass set to 25 u, melted the middle of the stack at 5000 K, held it at 3200 K for 4.5 ps, cooled it to 1400 K in 9 ps and then to 100 K, and relaxed it. r²SCAN at 500 eV (PAW, Γ point, dipole correction) then relaxed it for up to 12 steps, towards 0.12 eV/Å. Atoms tagged 0 stayed where the potentials put them, and those tagged 2 moved as one body. The undoped stacks' and crystalline oxides' values were calculated beforehand in the DFT code, with the same PAW files. A threshold shift is the vacuum step of a blank, which is the same stack with a layer of HfO₂, less this stack's. In trials with Tc alone, no chain of bonds joined the silica to the hafnia in 8 of 11 cells. The shift of such a cell is that of two separate faces with the oxide between them, and not of a bonded gate stack.", "check_against_measurements": "This method missed its check: for six elements, differences between mean shifts were 0.32 V off, where 0.25 was allowed and predicting no change gives 0.44. That supports a large change's direction, and not its size. The other quantities are unchecked. No measured shift was compared for Tc. No measured shift was compared for V.", "limits": "There is no silicon channel, gate metal or fixed charge, and the layer was put at the interface by hand. The potentials have no explicit long-range electrostatics. PET-MAD's energies favour large dipoles more than r²SCAN's do, so it probably exaggerates differences between layers. The slab's free faces can set its gap. The melt's height is fixed by an assumed volume for each oxide, which the added thickness mostly repeats.", "note": "This is one small glass. Its step scatters from glass to glass by 0.6 to 1.2 V, depending on the layer, so only the mean of many is a prediction. A state's shares are as the DFT code divides it among the atoms, and another division would give other shares.", "zero_of_the_shifts": "The blank only adds HfO₂ to HfO₂, which should shift nothing, yet its vacuum step lies 0.26 ± 0.05 V from that of the stack with no layer, for an unknown cause. So the zero of these shifts is unsure by about that much, and those from the blank were mostly more negative than the measured ones. This layer's mean shift is negative from the blank and positive from the stack with no layer, so the calculation doesn't show which way it moves a threshold.", "r2SCAN": {"vacuum_step_hafnia_less_silica_eV": -1.009, "slab_gap_eV": 0.592, "highest_filled_state_shares": {"O": 0.95, "Si": 0.0, "Hf": 0.05, "V": 0.0, "Tc": 0.0}, "lowest_empty_state_shares": {"O": 0.46, "Si": 0.0, "Hf": 0.04, "V": 0.01, "Tc": 0.49}, "threshold_shift_V": 0.058, "largest_force_left_eV_per_angstrom": 0.603, "dopants": {"Tc": {"effective_coordination_number": 4.17, "oxygen_bond_angstrom": 1.751, "share_of_its_oxygens_on_Si": 0.0, "share_of_its_oxygens_on_Hf": 0.67}, "V": {"effective_coordination_number": 3.75, "oxygen_bond_angstrom": 1.709, "share_of_its_oxygens_on_Si": 0.25, "share_of_its_oxygens_on_Hf": 0.3}}, "Si_O_Si_bridges": 44, "oxygens_on_one_Si": 8, "O_O_bonds": 0}, "structure_from_the_learned_potentials": {"cell_angstrom": [10.5, 10.5, 31.0], "elements": "O O O O Si O O Si O O O Si O O Si O O Si O O O O O O O O O O Si O Si O Si O O Si O Si O O O O Si O Si O O Si O O Si Si Si O O Si O O O O O Si Si O Si Si O Si Si Si O O O O O O O O O O Hf Hf Hf Hf Hf O Hf O O Hf Hf O O O O O O O O Hf O O O Hf Hf O Hf O O Hf Hf O Hf O O Hf O O O O O O Hf O O Hf Hf Hf O O Hf Hf Hf O Hf O O O O O O O O O O V O V O Tc V O O O O O O O O V O O O Tc O V O O O O O O O V", "tags": "010000101011000010001100101101100111011101101010101010001111111000110110212121212221211122121222221122121221111222212111122112112111222211111221111111111111111111111111111111", "positions_angstrom": [[1.927, 1.31, 7.888], [8.047, 8.587, 12.715], [3.949, 4.829, 6.117], [0.362, 1.265, 5.767], [1.901, 1.433, 6.255], [4.692, 8.739, 5.633], [4.534, 6.522, 14.498], [2.369, 4.428, 6.247], [1.018, 1.186, 12.706], [0.579, 6.617, 7.691], [0.395, 5.172, 9.798], [4.181, 5.542, 13.217], [9.398, 4.539, 7.468], [5.057, 4.369, 8.317], [8.849, 8.543, 6.312], [2.846, 0.21, 5.741], [0.113, 8.609, 9.894], [0.757, 1.27, 9.004], [10.086, 7.746, 5.591], [2.122, 8.178, 6.112], [8.995, 0.49, 12.126], [8.735, 6.963, 10.328], [7.41, 8.107, 5.68], [7.438, 3.297, 8.693], [5.933, 3.473, 10.881], [5.612, 6.641, 6.926], [4.835, 7.809, 9.621], [2.413, 7.39, 10.577], [5.364, 5.053, 6.887], [0.41, 4.055, 12.249], [6.453, 3.992, 12.371], [6.166, 9.104, 7.751], [8.04, 3.655, 7.216], [3.566, 0.753, 11.881], [8.807, 4.258, 10.762], [9.053, 8.326, 9.511], [9.86, 1.13, 8.2], [10.096, 0.649, 13.326], [7.165, 5.468, 12.159], [0.356, 2.616, 9.918], [2.357, 2.89, 5.693], [6.363, 0.074, 12.031], [7.948, 5.654, 10.743], [6.804, 4.389, 6.405], [10.39, 3.931, 10.718], [1.598, 4.3, 7.702], [4.395, 8.822, 11.91], [5.981, 8.136, 6.443], [7.187, 0.832, 14.91], [1.528, 5.65, 5.492], [4.858, 10.322, 11.48], [9.491, 1.085, 6.613], [6.227, 4.098, 9.408], [8.904, 10.156, 6.161], [3.611, 9.394, 7.939], [0.962, 7.053, 6.173], [5.127, 4.25, 13.279], [1.486, 0.425, 10.155], [8.073, 9.455, 10.195], [1.701, 9.311, 12.027], [6.808, 5.592, 9.608], [7.84, 9.895, 11.774], [3.976, 7.565, 10.969], [8.875, 8.168, 7.887], [4.966, 9.235, 8.83], [0.256, 5.11, 8.206], [4.394, 6.244, 11.794], [1.062, 8.108, 11.135], [3.306, 9.262, 6.339], [1.98, 0.355, 11.7], [5.042, 10.45, 9.862], [8.444, 2.309, 6.393], [2.528, 6.591, 25.446], [2.375, 5.219, 21.9], [2.524, 1.342, 25.449], [0.192, 7.288, 12.196], [6.025, 9.032, 25.505], [2.757, 7.014, 19.999], [4.272, 1.382, 23.495], [2.652, 5.107, 13.428], [9.526, 5.22, 23.974], [4.276, 2.635, 25.079], [0.777, 7.884, 25.076], [0.658, 10.046, 18.012], [7.774, 7.884, 25.076], [0.66, 9.254, 20.108], [9.31, 4.078, 18.596], [7.22, 8.28, 20.698], [7.775, 1.384, 23.494], [0.776, 2.634, 25.077], [0.735, 4.155, 21.386], [2.526, 9.032, 25.508], [7.35, 2.922, 13.172], [0.777, 4.106, 23.688], [0.772, 1.383, 23.493], [2.526, 3.783, 25.506], [9.524, 6.588, 25.447], [7.773, 6.634, 23.492], [4.224, 3.822, 20.718], [9.567, 7.893, 13.759], [6.024, 6.591, 25.446], [9.526, 3.78, 25.5], [8.18, 5.566, 14.592], [2.528, 10.47, 23.98], [8.986, 9.265, 20.129], [6.025, 1.342, 25.449], [6.025, 5.22, 23.976], [4.566, 0.508, 19.942], [9.583, 1.831, 14.323], [6.13, 4.007, 19.852], [4.107, 5.922, 20.967], [7.775, 9.357, 23.689], [6.026, 10.471, 23.979], [9.526, 9.028, 25.5], [6.026, 3.782, 25.503], [8.029, 1.715, 21.201], [4.273, 6.632, 23.49], [2.079, 2.592, 21.28], [5.907, 10.475, 21.953], [4.077, 4.611, 16.416], [8.004, 2.787, 19.455], [4.275, 4.105, 23.689], [4.275, 7.882, 25.076], [9.49, 5.179, 21.935], [2.677, 0.24, 21.875], [7.776, 2.635, 25.077], [7.945, 6.38, 21.283], [0.909, 0.853, 21.138], [4.276, 9.355, 23.69], [5.471, 2.911, 18.267], [4.033, 1.922, 21.455], [0.929, 7.24, 19.504], [9.527, 10.47, 23.977], [0.779, 9.356, 23.69], [2.526, 5.22, 23.976], [7.775, 4.107, 23.688], [0.351, 5.043, 19.594], [5.598, 9.172, 18.404], [7.372, 0.158, 19.977], [8.83, 2.718, 16.472], [9.428, 0.073, 21.699], [9.526, 1.338, 25.449], [0.775, 6.631, 23.492], [6.12, 5.467, 21.758], [9.02, 5.452, 17.206], [0.04, 2.46, 16.171], [6.333, 6.37, 16.565], [4.708, 6.154, 16.194], [5.123, 5.668, 19.283], [4.342, 9.132, 17.184], [8.117, 6.301, 16.019], [6.183, 2.496, 21.364], [0.976, 1.086, 19.216], [6.502, 3.258, 15.701], [0.991, 3.498, 14.956], [1.022, 8.047, 17.769], [9.956, 2.532, 21.219], [9.526, 7.339, 20.359], [9.257, 9.74, 18.267], [5.054, 3.021, 16.631], [4.233, 1.744, 16.175], [2.96, 10.033, 17.6], [7.852, 5.229, 19.656], [5.703, 9.678, 20.392], [10.26, 9.696, 14.035], [0.996, 4.716, 13.777], [3.793, 7.398, 17.047], [4.756, 8.346, 20.856], [0.248, 6.037, 14.403], [8.806, 7.807, 15.701], [0.464, 3.244, 17.581], [0.575, 0.879, 16.393], [4.972, 9.535, 15.698], [7.771, 2.278, 14.811]]}, "structure_after_r2SCAN": {"cell_angstrom": [10.5, 10.5, 31.0], "elements": "O O O O Si O O Si O O O Si O O Si O O Si O O O O O O O O O O Si O Si O Si O O Si O Si O O O O Si O Si O O Si O O Si Si Si O O Si O O O O O Si Si O Si Si O Si Si Si O O O O O O O O O O Hf Hf Hf Hf Hf O Hf O O Hf Hf O O O O O O O O Hf O O O Hf Hf O Hf O O Hf Hf O Hf O O Hf O O O O O O Hf O O Hf Hf Hf O O Hf Hf Hf O Hf O O O O O O O O O O V O V O Tc V O O O O O O O O V O O O Tc O V O O O O O O O V", "tags": "010000101011000010001100101101100111011101101010101010001111111000110110212121212221211122121222221122121221111222212111122112112111222211111221111111111111111111111111111111", "positions_angstrom": [[1.927, 1.31, 7.888], [8.051, 8.588, 12.68], [3.949, 4.829, 6.117], [0.362, 1.265, 5.767], [1.901, 1.433, 6.255], [4.692, 8.739, 5.633], [4.601, 6.545, 14.47], [2.369, 4.428, 6.247], [1.001, 1.203, 12.706], [0.579, 6.617, 7.691], [0.398, 5.175, 9.8], [4.112, 5.546, 13.222], [9.398, 4.539, 7.468], [5.057, 4.369, 8.317], [8.849, 8.543, 6.312], [2.846, 0.21, 5.741], [0.076, 8.629, 9.89], [0.757, 1.27, 9.004], [10.086, 7.746, 5.591], [2.122, 8.178, 6.112], [8.994, 0.477, 12.082], [8.718, 6.948, 10.344], [7.41, 8.107, 5.68], [7.438, 3.297, 8.693], [5.888, 3.465, 10.874], [5.612, 6.641, 6.926], [4.836, 7.809, 9.627], [2.387, 7.425, 10.538], [5.364, 5.053, 6.887], [0.489, 4.022, 12.238], [6.382, 3.958, 12.375], [6.166, 9.104, 7.751], [8.04, 3.655, 7.216], [3.553, 0.755, 11.896], [8.832, 4.257, 10.819], [9.022, 8.311, 9.511], [9.86, 1.13, 8.2], [10.062, 0.691, 13.306], [7.172, 5.415, 12.234], [0.354, 2.619, 9.909], [2.357, 2.89, 5.693], [6.346, 0.052, 12.015], [7.945, 5.634, 10.801], [6.804, 4.389, 6.405], [10.41, 3.931, 10.718], [1.598, 4.3, 7.702], [4.358, 8.824, 11.901], [5.981, 8.136, 6.443], [7.238, 0.608, 14.716], [1.528, 5.65, 5.492], [4.836, 10.322, 11.478], [9.491, 1.085, 6.613], [6.219, 4.089, 9.41], [8.904, 10.156, 6.161], [3.611, 9.394, 7.939], [0.962, 7.053, 6.173], [5.043, 4.247, 13.262], [1.487, 0.431, 10.159], [8.029, 9.438, 10.172], [1.668, 9.325, 12.031], [6.799, 5.571, 9.673], [7.823, 9.896, 11.741], [3.944, 7.573, 10.952], [8.875, 8.168, 7.887], [4.966, 9.235, 8.83], [0.256, 5.11, 8.206], [4.303, 6.245, 11.798], [1.044, 8.134, 11.112], [3.306, 9.262, 6.339], [1.965, 0.368, 11.708], [5.015, 10.452, 9.861], [8.444, 2.309, 6.393], [2.572, 7.03, 25.655], [2.435, 5.657, 22.088], [2.568, 1.781, 25.658], [0.179, 7.307, 12.175], [6.07, 9.47, 25.714], [2.861, 7.457, 20.152], [4.317, 1.82, 23.704], [2.592, 5.199, 13.595], [9.571, 5.659, 24.184], [4.32, 3.074, 25.288], [0.821, 8.322, 25.285], [0.733, 10.365, 18.21], [7.819, 8.323, 25.285], [0.684, 9.626, 20.364], [9.427, 4.302, 19.096], [7.215, 8.649, 20.879], [7.819, 1.823, 23.703], [0.82, 3.072, 25.286], [0.838, 4.557, 21.648], [2.571, 9.471, 25.717], [7.182, 2.802, 13.143], [0.822, 4.544, 23.897], [0.816, 1.822, 23.702], [2.571, 4.222, 25.715], [9.569, 7.027, 25.656], [7.818, 7.073, 23.701], [4.256, 4.184, 20.886], [9.579, 7.96, 13.71], [6.068, 7.03, 25.655], [9.57, 4.218, 25.709], [8.14, 4.716, 14.991], [2.573, 10.909, 24.189], [9.032, 9.645, 20.352], [6.07, 1.781, 25.658], [6.07, 5.659, 24.184], [4.658, 0.772, 20.081], [9.515, 1.891, 14.252], [6.105, 4.323, 19.94], [4.175, 6.32, 21.147], [7.82, 9.796, 23.898], [6.07, 10.91, 24.188], [9.571, 9.467, 25.709], [6.071, 4.221, 25.712], [8.048, 2.098, 21.332], [4.318, 7.071, 23.698], [2.116, 2.973, 21.509], [5.908, 10.825, 22.176], [3.962, 4.698, 16.371], [7.92, 3.046, 19.559], [4.32, 4.544, 23.898], [4.32, 8.321, 25.286], [9.55, 5.558, 22.143], [2.744, 0.635, 22.041], [7.821, 3.074, 25.286], [7.978, 6.713, 21.502], [0.998, 1.215, 21.259], [4.32, 9.794, 23.899], [5.42, 3.277, 18.355], [4.083, 2.29, 21.635], [0.989, 7.588, 19.77], [9.572, 10.909, 24.186], [0.824, 9.795, 23.899], [2.571, 5.659, 24.185], [7.82, 4.546, 23.896], [0.509, 5.432, 19.841], [5.661, 9.297, 18.587], [7.394, 0.498, 20.21], [8.571, 2.386, 16.401], [9.488, 0.542, 21.873], [9.571, 1.777, 25.658], [0.819, 7.07, 23.701], [6.133, 5.901, 21.986], [8.95, 5.436, 17.485], [-0.222, 2.474, 16.229], [6.297, 6.113, 16.59], [4.688, 6.177, 16.154], [5.198, 6.043, 19.473], [4.404, 9.189, 17.409], [8.091, 5.902, 16.085], [6.192, 2.826, 21.524], [1.245, 1.396, 19.352], [6.177, 2.864, 15.666], [0.805, 3.545, 15.061], [1.0, 8.349, 18.015], [9.982, 3.018, 21.055], [9.517, 7.704, 20.536], [9.324, 10.187, 18.526], [4.868, 3.055, 16.756], [3.889, 1.813, 16.652], [3.037, 10.053, 17.89], [7.895, 5.482, 19.951], [5.755, 9.998, 20.671], [10.222, 9.759, 14.07], [0.928, 4.682, 13.805], [3.869, 7.487, 17.089], [4.772, 8.678, 21.131], [0.053, 5.97, 14.283], [8.6, 7.392, 15.413], [0.07, 3.309, 17.676], [0.512, 0.97, 16.478], [4.973, 9.773, 15.961], [7.646, 2.12, 14.758]]}, "run_times": ["melt and quench of 2 cells with the learned potential PET-MAD, 64 runs (174 atoms): 2,580 to 5,944 s each on 4 vCPUs (AMD EPYC, Intel Xeon).", "r²SCAN relaxation, 127 runs (174 atoms): 127 to 1,290 s each on 16 vCPUs (AMD EPYC, Intel Xeon).", "HSE06 single point, 4 runs (174 atoms): 1,443 to 2,003 s each on 16 vCPUs (Intel Xeon)."]}